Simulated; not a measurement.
{"formula": "AgCuVO4", "space_group": "I-4", "property": "effective masses", "method": {"name": "r²SCAN without spin–orbit coupling or phonons, as the bare bands' conductivity masses, averaged over each edge's carriers at 300 K", "program": "The DFT code and BoltzTraP2 26.3.1", "known_error": "We have no test on magnets or on bands as narrow as its holes', whose masses depend strongly on the functional, and whose real carriers often hop as small polarons."}, "notes": ["A carrier's mass is the harmonic mean over directions.", "The distance to the next band is the least at one k-point, among the states within 0.1 eV of the edge.", "The moments are held in their order, which a real crystal may have lost at 300 K. Another order, even of nearly the same energy, can halve or double a heavy mass.", "The remaining notes are on the crystal's structure and ground state.", "r²SCAN binds monovalent Cu in oxides too weakly against divalent Cu and the metal, by about 0.1 eV for each Cu atom in our test against measurement. So it makes Cu₂O unstable against CuO and Cu, though the real one is stable.", "r²SCAN can choose the wrong magnetic order, or give one to a crystal that really has none."], "caution": "Some of these results are doubtful; see the notes after them.", "structure": {"cell": {"a": 5.585, "c": 6.172}, "sites": [["Ag", "2a", 0, 0, 0], ["Cu", "2b", 0, 0, 0.5], ["V", "2c", 0, 0.5, 0.25], ["O", "8g", 0.1474, 0.2943, 0.41]], "relaxed_in": "r²SCAN", "starting_structure": "a calculated one from the Alexandria database"}, "values": {"electron_mass_mₑ": 2.0, "electron_masses_by_direction_mₑ": {"in the ab plane": 2.8, "along c": 1.2}, "electron_density_of_states_mass_mₑ": 1.9, "effective_density_of_conduction_states_at_300_K_per_cm3": 6.5e+19, "distance_to_the_next_conduction_band_of_its_spin_eV": 1.71, "hole_mass_mₑ": 3.5, "hole_masses_by_direction_mₑ": {"in the ab plane": 2.6, "along c": 13}, "hole_density_of_states_mass_mₑ": 7.0, "effective_density_of_valence_states_at_300_K_per_cm3": 4.6e+20, "distance_to_the_next_valence_band_of_its_spin_eV": 0.11}, "ground_state": {"method": "r²SCAN", "program": "dft", "energy_above_hull_meV_per_atom": 59, "magnetic_order": "antiferromagnetic"}, "notes_on_the_results": {"notes": ["The gap of these bands, 0.64 eV, is well under HSE06's, 2.36, but HSE06 can overstate the gaps of such compounds, so either may be the nearer.", "The magnetic cell is twice as large as the crystal's primitive cell. That folds the bands, so the next band can be the same one, brought from another wavevector.", "The remaining notes are on the crystal's structure and ground state.", "Another structure of this formula, one from the Materials Project in space group Pnma, lies 47 meV per atom below the crystal.", "Without a U, the gap in r²SCAN of a compound with moments on an open d shell can be several times too narrow."]}, "run_times": {"this_property": ["r²SCAN single point with band energies, 5 runs (14 atoms, 500 k-points, spin-polarised): from 31 s (bands at 46 k-points) to 67 s (bands at 320 k-points) on 16 vCPUs (AMD EPYC), summing to 4.2 min.", "BoltzTraP2, band interpolation and Boltzmann transport (14 atoms, 6 bands, 555 irreducible k-points): 6 s on 4 vCPUs (AMD EPYC).", "Together these used 68 vCPU-minutes."]}}